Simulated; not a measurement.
{"formula": "TlGeICl2", "space_group": "Cm", "property": "spin–orbit splittings at the band edges", "method": {"name": "r²SCAN with spin–orbit coupling", "program": "dft", "known_error": "In our tests on 11 semiconductors with no atom heavier than tellurium, r²SCAN's split-off energies were typically 5% under the measured ones (in Carrier and Wei, arXiv:cond-mat/0403409), while its gaps are usually too narrow, and its spin splittings have had only one test against measurement (Sakano et al., arXiv:1205.3005)."}, "notes": ["The bands, and so the gap, were made self-consistent with spin–orbit coupling, with no atom moved.", "Coordinates of k are in the reciprocal axes of the conventional cell.", "The remaining notes are on the crystal's structure and ground state.", "Without spin–orbit coupling, the gap in r²SCAN+rVV10 of a halide of Tl or Pb is typically about 10% too narrow."], "caution": "The crystal's structure or ground state is in some doubt; see the notes after the results.", "values": {"r²SCAN_gap_without_the_coupling_eV": 0.83, "r²SCAN_gap_with_the_coupling_eV": 0.79, "valence_top_at": "near k = (1, 0, −0.49)", "conduction_bottom_at": "near k = (0.01, 0.92, −0.5)", "valence_spin_splitting_meV": 6, "valence_spin_splitting_coefficient_α_eV_Å": 0.6, "conduction_spin_splitting_meV": 28, "conduction_spin_splitting_coefficient_α_eV_Å": 0.58}, "structure": {"cell": {"a": 7.579, "b": 7.351, "c": 5.969, "beta": 93.04}, "sites": [["Tl", "2a", 0, 0, 0], ["Ge", "2a", 0.5057, 0, 0.6282], ["I", "2a", 0.4775, 0, 0.1494], ["Cl", "4b", 0.2164, 0.263, 0.66]], "relaxed_in": "r²SCAN+rVV10", "starting_structure": "a calculated one, made by putting other elements into a structure from the Materials Project or the Crystallography Open Database and relaxing it with the learned potential PET-OMat"}, "ground_state": {"method": "r²SCAN+rVV10", "program": "dft", "energy_above_hull_meV_per_atom": 48, "magnetic_order": "none"}, "notes_on_the_results": {"notes": ["Without the coupling, neither edge is a threefold level that lies clear of the other bands, so no split-off energy is given.", "Spins at the valence edge: the band's two branches lie 6.3 meV apart. The edge lies 0.005 Å⁻¹ from the zone-boundary point k = (1, 0, −0.5), where time reversal makes them meet, and 1.3 meV higher than the band there. Near that point they part by 2αk, with a linear coefficient α of 0.60 eV Å roughly along [1 0 −3], 0.17 along [0 1 0], and next to nothing at right angles to both. The spins keep mostly to one axis, along [0 1 0]. Their component along it makes up 92% of their squared length, with each direction of k weighted by its splitting squared. Rashba's pattern makes up 76% of the spins' squared length, with the same weights.", "Spins at the conduction edge: the band's two branches lie 28 meV apart. The edge lies 0.067 Å⁻¹ from the zone-boundary point k = (1, 0, −0.5), where time reversal makes them meet, and 11 meV lower than the band there. Near that point they part by 2αk, with a linear coefficient α of 0.58 eV Å roughly along [1 0 −2], 0.26 along [0 1 0], and next to nothing at right angles to both. The edge's offset is partly in a direction with less splitting, and parts the levels only as 0.029 Å⁻¹ would at the largest α. The spins mix Rashba's pattern with Dresselhaus's. Their component along any one axis makes up at most 84% of their squared length, with each direction of k weighted by its splitting squared. Rashba's pattern makes up 58% of the spins' squared length, with the same weights.", "The remaining notes are on the crystal's structure and ground state.", "The crystal's strongest bonds, judged by their lengths, formed layers before its relaxation, and now form a three-dimensional network."]}, "run_times": {"this_property": ["r²SCAN single point, 2 runs (5 atoms): 9 s (54 k-points) and 21 s (240 k-points) on 4 vCPUs (Intel Xeon).", "r²SCAN single point with band energies, 3 runs (5 atoms, 54 k-points): from 11 s (bands at 22 k-points) to 25 s (bands at 114 k-points) on 4 vCPUs (Intel Xeon), summing to 47 s.", "r²SCAN+SOC single point with band energies (5 atoms, 54 k-points, with a search for the band edges over many further k-points): 30 s on 16 vCPUs (Intel Xeon).", "Together these used 13 vCPU-minutes."]}}